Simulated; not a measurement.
{"formula": "Rb3Sc2TiSe6", "space_group": "C2/m", "property": "orbital make-up of the electronic states", "method": {"name": "r²SCAN+rVV10, with Löwdin's projections of the states", "program": "our DFT code", "known_error": "In our tests on 61 crystals, our DFT code and VASP agreed within 0.05 eV on a centre and 1 point on a share nine times in ten, but another choice of orbitals often changes a share by 10 to 60% of itself, and typically moves a centre by 0.1 eV, or by 0.3 for an early metal's d and 0.7 for a metal's p."}, "notes": ["Our DFT code projects the states on free atoms' orbitals, made orthogonal by Löwdin's method, and our own script averages over energy, so counts and shares are approximate.", "A shell's centre is the mean energy of the middle 80% of its filled states, over all its element's atoms, and its marks are the means around their 10% and 90% points. Its count includes its share of the bonds, so a formally empty shell has one too.", "Energies are from the valence-band top, and states are counted down to −17 eV. A shell may have gaps between its marks, so its centre is a mean and needn't be a level. Weight in a distant band can pull a mark far out, and the centre too.", "The shares of the highest filled and the lowest empty state are means over any states that are degenerate with them. Those within 0.3 eV can differ, since a flatter band nearby can outweigh that state.", "The rest of the states lies in shells that aren't named, such as most elements' outer s, or in no orbital, as between the atoms. Most metals' empty p shells aren't projected on, so their neighbours' counts and shares take in part of that weight.", "The d shell of Sc is wide enough to take in part of the neighbours' states, so its weight in the filled states can be too high.", "These states are calculated without spin–orbit coupling, which would split Rb 4p and Se 4p.", "The remaining notes are on the crystal's structure and ground state.", "Without a U, the gap in r²SCAN+rVV10 of a compound with moments on an open d shell can be several times too narrow.", "r²SCAN+rVV10 can choose the wrong magnetic order, or give one to a crystal that really has none."], "caution": "The crystal's structure or ground state is in some doubt; see the notes after the results.", "structure": {"cell": {"a": 6.873, "b": 11.859, "c": 8.157, "beta": 106.37}, "sites": [["Rb", "2a", 0, 0, 0], ["Rb", "4g", 0, 0.3313, 0], ["Sc", "4h", 0, 0.165, 0.5], ["Ti", "2d", 0, 0.5, 0.5], ["Se", "4i", 0.2344, 0, 0.6884], ["Se", "8j", 0.2243, 0.3365, 0.685]], "relaxed_in": "r²SCAN+rVV10", "starting_structure": "a calculated one from the Alexandria database"}, "values": {"filled_shells": {"Rb 4p": {"electrons_per_atom": 6.0, "centre_eV": -12.0, "lower_mark_eV": -12.7, "upper_mark_eV": -11.7}, "Sc 3d": {"electrons_per_atom": 1.6, "centre_eV": null, "lower_mark_eV": null, "upper_mark_eV": -2.1}, "Ti 3d": {"electrons_per_atom": 2.6, "centre_eV": -2.19, "lower_mark_eV": -5.6, "upper_mark_eV": -0.1}, "Se 4p": {"electrons_per_atom": 4.9, "centre_eV": -2.95, "lower_mark_eV": -4.3, "upper_mark_eV": -1.7}}, "shares_within_0.3_eV_of_the_valence_band_top_percent": {"Ti 3d": 79, "Se 4p": 12, "Sc 3d": 5, "the rest": 3}, "shares_within_0.3_eV_of_the_conduction_band_bottom_percent": {"Ti 3d": 72, "Sc 3d": 12, "Se 4p": 8, "the rest": 7}, "shares_of_the_highest_filled_state_percent": {"Ti 3d": 77, "Se 4p": 17, "Sc 3d": 4, "the rest": 2}, "shares_of_the_lowest_empty_state_percent": {"Ti 3d": 54, "Sc 3d": 25, "Se 4p": 8, "the rest": 13}, "other_spins_edge_below_the_valence_band_top_eV": 0.93, "other_spins_edge_above_the_conduction_band_bottom_eV": 0.22, "top_and_bottom_have_opposite_spins": false}, "ground_state": {"method": "r²SCAN+rVV10", "program": "our DFT code", "energy_above_hull_meV_per_atom": 23, "magnetic_order": "ferromagnetic", "kind_of_order_is_decided_in_this_method": false}, "notes_on_the_results": {"notes": ["Part of Sc 3d lies far down, among the s bands, which pull its lower mark down to −8.9 eV, and can pull its centre too, which comes out at −3.15 eV, so neither is given as a value.", "The highest energy at which Rb 4p holds most of the states is −11.50 eV, and the next band begins 6.55 eV above that.", "The remaining notes are on the crystal's structure and ground state.", "The magnetic order is undecided, since the lowest states are too close to rank with confidence."]}, "run_times": {"this_property": ["Our DFT code, r²SCAN+rVV10 single point with density of states (12 atoms, 100 k-points, 700-point k-mesh for the density of states, spin-polarised): 3.2 min on 16 vCPUs (Intel Xeon)."]}}